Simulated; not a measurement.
{"formula": "Ir2InGa", "space_group": "P4/mmm", "property": "relaxed structure and formation energy", "method": {"name": "r²SCAN", "program": "our DFT code", "known_error": "On alloys and other crystals with few anions or none in our tests, it missed measured formation enthalpies by 0.05 eV per atom and volumes by 1.5% on average. Its competing phases and elements may have used any of our builds. Put on one zero, their energies agreed within 0.13 meV per atom in nine of ten, but about one magnetic run in fifty ended in another state."}, "notes": ["A learned potential took the relaxation's first steps, and DFT finished it. No distortion of lower symmetry was looked for, except any that an order of spins or orbitals brings, so the crystal may be unstable against one.", "The values with spin–orbit coupling rest on a further run, with no atom moved. All the others leave it out. In our tests on six compounds, our DFT code and VASP differed by 0.01 eV per atom on average in the coupling's effect on the formation energy.", "The hull is built from a list of measured and predicted phases of these elements, in the same method. Most of those were relaxed by a learned potential and then loosely by DFT, which in a few left the potential's cell as it was.", "In our tests the cohesive energies of 22 transition metals missed by 0.4 eV per atom on average, and a compound carries its elements' errors in proportion.", "The states at the Fermi level are averaged over about 0.1 eV.", "The formation energy is relative to fcc Ir, tetragonal In and α-Ga.", "Our list of phases has no other structure of this formula, so none was compared."], "values": {"formation_energy_eV_per_atom": -0.306, "energy_above_hull_meV_per_atom": 34, "cohesive_energy_eV_per_atom": 5.18, "band_gap_eV": 0.0, "states_at_fermi_level_per_eV_per_atom": 0.28, "unenhanced_sommerfeld_coefficient_mJ_per_K2_per_mol_of_atoms": 0.67, "density_g_per_cm3": 15.44, "volume_Å3_per_atom": 15.3, "magnetic_order": "none", "formation_energy_with_spin_orbit_eV_per_atom": -0.279, "band_gap_with_spin_orbit_eV": 0.0, "states_at_fermi_level_with_spin_orbit_per_eV_per_atom": 0.29, "dimensions_of_bonding": 3, "is_polar": false, "nearest_neighbours_Å": {"Ir–Ga": 2.6, "Ir–In": 2.84}, "neighbours": {"Ir": "4 Ga at 2.60 Å, 4 In at 2.84 Å and 5 Ir (4 at 2.99 and 1 at 3.04 Å)", "In": "8 Ir at 2.84 Å and 4 In at 2.99 Å", "Ga": "8 Ir at 2.60 Å and 4 Ga at 2.99 Å"}, "shortest_distances_of_other_pairs_Å": {"In–Ga": 3.43}, "lowest_mixture_of_other_formulas": [{"formula": "Ir2In2Ga", "space_group": "Immm", "share_of_atoms": 0.625, "formation_energy_eV_per_atom": -0.368, "structure_is_from": "Alexandria"}, {"formula": "IrGa", "space_group": "C2/m", "share_of_atoms": 0.25, "formation_energy_eV_per_atom": -0.441, "structure_is_by_analogy": true}, {"formula": "Ir", "share_of_atoms": 0.125}], "energy_above_that_mixture_meV_per_atom": 34}, "structure": {"cell": {"a": 2.989, "c": 6.851}, "sites": [["Ir", "2g", 0, 0, 0.2779], ["In", "1c", 0.5, 0.5, 0], ["Ga", "1d", 0.5, 0.5, 0.5]], "relaxed_in": "r²SCAN", "before_relaxation": {"source": "a calculated one from the Alexandria database", "space_group": "P4/mmm", "cell": {"a": 3.032, "c": 6.853}, "sites": [["Ir", "2g", 0, 0, 0.2774], ["In", "1c", 0.5, 0.5, 0], ["Ga", "1d", 0.5, 0.5, 0.5]]}}, "notes_on_the_results": {"notes": ["The IrGa in the mixture lies 11 meV per atom below a measured form, which is in space group Pm-3m (COD 1523837).", "No lower state came from starting with parallel spins."]}, "run_times": {"relaxation_and_ground_state": ["The learned potential PET-MAD, first guess at the structure, which DFT may not use (4 atoms): 11 s on 4 vCPUs (Intel Xeon).", "Our DFT code, r²SCAN single point, 4 runs (4 atoms): from 4 s (576 k-points, light settings) to 9 s (144 k-points, spin-polarised) on 4 vCPUs (AMD EPYC), summing to 26 s.", "Our DFT code, r²SCAN relaxation (4 atoms, 576 k-points, 6 steps): 10 s on 4 vCPUs (AMD EPYC).", "Our DFT code, r²SCAN relaxation (4 atoms, 3,388 k-points, 5 steps): 12 s on 16 vCPUs (AMD EPYC).", "Our DFT code, r²SCAN single point with band energies (4 atoms, 648 k-points, bands at 325 k-points): 7 s on 4 vCPUs (AMD EPYC).", "Our DFT code, r²SCAN single point with density of states (4 atoms, 2,250 k-points): 13 s on 4 vCPUs (AMD EPYC).", "Our DFT code, r²SCAN+SOC single point with density of states (4 atoms, 2,250 k-points): 17 s on 16 vCPUs (AMD EPYC).", "Together these used 12 vCPU-minutes."]}}